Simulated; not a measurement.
{"material": "amorphous Zr₀.₉Si₀.₁O₂ on monolayer MoS₂", "family": "amorphous insulators on monolayer channels", "design": {"channel": "MoS2", "host": "Zr", "guest": "Si", "share": 0.1, "nitrogen": 0}, "what": "one periodic stack of amorphous Zr₀.₉Si₀.₁O₂ and monolayer MoS₂, with two interfaces", "formula": "Mo12Zr33H8O78S24Si4", "method": "A stack is periodic, with one perfect trigonal prismatic sheet of 12 formula units between the two faces of a film of the insulator. The film was melted and quenched alone by the learned potential PET-MAD, with every mass set to 25 u, and four hydrogens on each face, which extra anions balance (two H₂O in an oxide). Restraints kept it within 21 Å, the anions apart, and each hydrogen on an anion near its face. That potential, with D3's dispersion, laid the sheet on the film and set the stack's height. Then r²SCAN+rVV10 relaxed its atoms for up to about eight steps at Γ, and r²SCAN at one other k-point lined up the sheet and the film's middle by the potentials at their atoms. The insulator's edges are medians over 6 cells of the glass alone, which PET-MAD quenched and r²SCAN relaxed. They are from PBE0 with 1/ε∞ of exact exchange, in one snapshot of PET-MAD's zero-point and 300 K vibrations. The sheet is cut from the 2H crystal, as r²SCAN+rVV10 relaxes that. Its edges are the free sheet's in HSE06, each moved as spin–orbit coupling moves r²SCAN's. The code is our DFT code, but for the crystal, the spin–orbit shifts and the glass's ε∞, which are VASP's.", "check_against_measurements": {"summary": "This method failed its check, against 20 barriers for holes by photoemission on MoS₂ and WS₂ of one or more layers. A change of insulator was 1.31 eV off (root mean square), where 0.5 was allowed and predicting no change gives 1.28. The values were 1.0 eV off, and the worst, one each of TiO₂ and ZnO, 2.5 eV. Three changes of channel on silica were 0.95 eV off, against 0.57. Six conduction edges by internal photoemission were from 0.4 eV too low to 1.4 eV too high. These figures are from before hydrogen was tethered to the anions in the melt. The channel's gap, which the barrier for electrons subtracts, is unchecked, as are the density, the permittivity and the bonds.", "properties": {}}, "caveats": ["The barriers rest on the dipoles of the film's faces, which the potential and the assumed amount of hydrogen set, and the standard errors leave that out. The potential feels no long-range field, and nothing keeps a film unpolarised. So a stack's barriers are for the film's middle, between faces whose own can differ by 2 eV. An insulator that is grown on a sheet may meet it quite differently, and its screening of the sheet's gap isn't included.", "A stack has a gap if r²SCAN gives it over 0.3 eV at its one k-point. The others are averaged in, and the mean is unsound if they are the majority.", "By our own rule, a cell is partly crystallised if its cations' strongest Bragg peak is over half a perfect crystal's. Glassy ones have 0.15 to 0.4 of it, and some lie between.", "The hybrid's gaps of these glasses can miss those of real films by about 2 eV either way. Silica's is 9.9 eV against a measured 8.9 (Afanas'ev and Stesmans, 2000).", "The quick quench leaves defects in some films, such as molecules of water, or silicon with under four anions."], "against_photoemission": "This very pair wasn't compared. In the check's ZrO₂ on monolayer MoS₂, the barrier for holes is 1.51 eV below one group's measured value. In the check's ZrO₂ on multilayer MoS₂, the barrier for holes is 0.23 eV above one group's measured value. Those two groups' measurements conflict by about 1.7 eV, once the calculated change with thickness is allowed for. This design may miss by another amount.", "this_stack": {"electron_barrier_ev": 1.794, "hole_barrier_ev": 1.818, "r2scan_gap_at_one_k_point_ev": 2.12}, "mean_of_all_stacks": {"electron_barrier_ev": 1.782, "hole_barrier_ev": 1.828, "percent_with_a_gap": 100.0}, "partly_crystallised": false, "strongest_bragg_peak_of_the_cations": 0.331, "closest_pair_across_without_hydrogen": {"atoms": "S–O", "angstrom": 2.83}, "hydrogens_on_no_anion": 0, "oxygens_with_two_or_more_hydrogens": 0, "silicons_with_under_four_anions": 0, "quench_ps": 14.1, "structure_from_learned_potential": {"lattice_angstrom": [[11.0, 0.0, 0.0], [-5.5, 9.526, 0.0], [0.0, 0.0, 24.657]], "sites_fractional": [["Mo", 0.1451, 0.6558, 0.056], ["S", 0.8112, 0.321, 0.9932], ["S", 0.8132, 0.3235, 0.1191], ["Mo", 0.3114, 0.9896, 0.0564], ["S", 0.9788, 0.656, 0.9928], ["S", 0.9781, 0.6563, 0.1187], ["Mo", 0.1463, 0.1562, 0.0551], ["S", 0.8118, 0.8225, 0.9924], ["S", 0.8127, 0.8226, 0.119], ["Mo", 0.3129, 0.4891, 0.0559], ["S", 0.9783, 0.1553, 0.9924], ["S", 0.9816, 0.1568, 0.1182], ["Mo", 0.4767, 0.8208, 0.057], ["S", 0.1458, 0.4889, 0.9929], ["S", 0.1457, 0.489, 0.1187], ["Mo", 0.479, 0.3232, 0.0559], ["S", 0.146, 0.989, 0.9926], ["S", 0.1444, 0.9899, 0.1188], ["Mo", 0.6462, 0.6558, 0.0559], ["S", 0.3133, 0.3234, 0.9926], ["S", 0.312, 0.3226, 0.1187], ["Mo", 0.8126, 0.9889, 0.0561], ["S", 0.4795, 0.6568, 0.9932], ["S", 0.4793, 0.6546, 0.1193], ["Mo", 0.6443, 0.1562, 0.0568], ["S", 0.3125, 0.8235, 0.9935], ["S", 0.3103, 0.8226, 0.1196], ["Mo", 0.8119, 0.489, 0.0558], ["S", 0.4783, 0.1557, 0.9934], ["S", 0.4776, 0.1569, 0.1195], ["Mo", 0.9786, 0.8228, 0.0556], ["S", 0.6459, 0.4891, 0.9927], ["S", 0.646, 0.4897, 0.1189], ["Mo", 0.979, 0.3217, 0.0557], ["S", 0.6423, 0.9881, 0.9952], ["S", 0.6443, 0.9885, 0.1191], ["O", 0.8551, 0.877, 0.7348], ["Zr", 0.0241, 0.1171, 0.5577], ["Zr", 0.9085, 0.0265, 0.4349], ["O", 0.6054, 0.621, 0.7343], ["Zr", 0.9968, 0.7764, 0.5101], ["Zr", 0.4918, 0.9757, 0.6693], ["O", 0.8098, 0.7499, 0.537], ["Zr", 0.0709, 0.4494, 0.8181], ["O", 0.0261, 0.9767, 0.6187], ["O", 0.1558, 0.5181, 0.4374], ["Zr", 0.9689, 0.7148, 0.3788], ["O", 0.4382, 0.0309, 0.3735], ["O", 0.9521, 0.1493, 0.6838], ["O", 0.2892, 0.5356, 0.6812], ["O", 0.7746, 0.5638, 0.3433], ["Si", 0.8085, 0.0481, 0.2844], ["O", 0.8357, 0.093, 0.2204], ["Zr", 0.8512, 0.2705, 0.7063], ["O", 0.8482, 0.6463, 0.7814], ["Zr", 0.2217, 0.5925, 0.3632], ["Zr", 0.5285, 0.2938, 0.6975], ["O", 0.3222, 0.135, 0.5766], ["Zr", 0.7174, 0.4068, 0.4722], ["Zr", 0.3981, 0.025, 0.5166], ["O", 0.0101, 0.9874, 0.5013], ["Si", 0.36, 0.2948, 0.5891], ["O", 0.7031, 0.4502, 0.5567], ["O", 0.3354, 0.1209, 0.4629], ["O", 0.3667, 0.0787, 0.6767], ["O", 0.5057, 0.5225, 0.2851], ["Zr", 0.5412, 0.7029, 0.3141], ["O", 0.8954, 0.9368, 0.8384], ["O", 0.8996, 0.601, 0.459], ["O", 0.8482, 0.3699, 0.7792], ["O", 0.6067, 0.2901, 0.3102], ["O", 0.0861, 0.8897, 0.3376], ["O", 0.0023, 0.4739, 0.6651], ["O", 0.8809, 0.3632, 0.5292], ["Zr", 0.8448, 0.6653, 0.7005], ["O", 0.5271, 0.0223, 0.5881], ["Zr", 0.3785, 0.7363, 0.8055], ["O", 0.5505, 0.7263, 0.8153], ["O", 0.125, 0.1103, 0.4112], ["O", 0.072, 0.6284, 0.3477], ["O", 0.1696, 0.4188, 0.3229], ["Zr", 0.5075, 0.6749, 0.6717], ["O", 0.5745, 0.3605, 0.7753], ["O", 0.6639, 0.2662, 0.8673], ["O", 0.639, 0.5571, 0.8469], ["O", 0.5768, 0.3272, 0.4104], ["O", 0.9471, 0.5121, 0.8659], ["O", 0.0553, 0.3472, 0.7463], ["O", 0.2924, 0.8207, 0.6421], ["Zr", 0.1917, 0.937, 0.6282], ["Zr", 0.9891, 0.347, 0.4603], ["Zr", 0.1858, 0.3107, 0.6976], ["O", 0.4406, 0.894, 0.4751], ["O", 0.5862, 0.6184, 0.3799], ["O", 0.789, 0.2487, 0.6236], ["O", 0.6053, 0.1893, 0.5038], ["O", 0.4124, 0.7876, 0.7238], ["O", 0.7766, 0.0938, 0.7625], ["O", 0.132, 0.2835, 0.504], ["O", 0.983, 0.2192, 0.4005], ["Zr", 0.4717, 0.4862, 0.7907], ["O", 0.3135, 0.2053, 0.3311], ["Zr", 0.2483, 0.0147, 0.3836], ["Zr", 0.1402, 0.2334, 0.342], ["O", 0.9613, 0.0868, 0.308], ["Zr", 0.6337, 0.5919, 0.5602], ["O", 0.6329, 0.5539, 0.4739], ["Zr", 0.6414, 0.1691, 0.3728], ["Zr", 0.9614, 0.093, 0.7821], ["O", 0.675, 0.9987, 0.4118], ["O", 0.2085, 0.2713, 0.6141], ["Zr", 0.7277, 0.1421, 0.8365], ["Zr", 0.7531, 0.7606, 0.8062], ["O", 0.8268, 0.0367, 0.5872], ["Zr", 0.2931, 0.2812, 0.4644], ["O", 0.4853, 0.9557, 0.8256], ["Zr", 0.745, 0.4473, 0.8279], ["O", 0.9886, 0.6561, 0.5756], ["O", 0.5959, 0.7708, 0.4658], ["O", 0.8284, 0.8057, 0.419], ["O", 0.1453, 0.1563, 0.7524], ["O", 0.1999, 0.8891, 0.5492], ["Zr", 0.8352, 0.9397, 0.6562], ["Si", 0.5314, 0.8587, 0.4331], ["O", 0.3805, 0.3584, 0.7236], ["O", 0.7485, 0.4618, 0.6745], ["Si", 0.6658, 0.6875, 0.4363], ["O", 0.3525, 0.677, 0.2857], ["Zr", 0.1804, 0.6478, 0.6906], ["O", 0.7397, 0.7181, 0.6439], ["O", 0.7367, 0.13, 0.3126], ["O", 0.8096, 0.3211, 0.4223], ["O", 0.6215, 0.169, 0.7063], ["O", 0.9576, 0.2382, 0.8421], ["O", 0.4122, 0.384, 0.5328], ["O", 0.4386, 0.7559, 0.382], ["O", 0.4919, 0.3811, 0.6293], ["O", 0.164, 0.6374, 0.7712], ["Zr", 0.7286, 0.1448, 0.5538], ["O", 0.7024, 0.8781, 0.2898], ["Zr", 0.509, 0.4001, 0.3459], ["O", 0.6286, 0.8921, 0.6643], ["O", 0.7216, 0.0068, 0.889], ["O", 0.1204, 0.8453, 0.4376], ["O", 0.4957, 0.6383, 0.5956], ["O", 0.2953, 0.4949, 0.8074], ["O", 0.8676, 0.126, 0.4961], ["O", 0.2306, 0.6473, 0.8703], ["O", 0.0501, 0.7615, 0.6827], ["Zr", 0.8701, 0.4653, 0.5995], ["O", 0.3412, 0.3902, 0.3991], ["H", 0.7562, 0.0881, 0.2021], ["H", 0.3072, 0.6061, 0.2582], ["H", 0.597, 0.2565, 0.2737], ["H", 0.7949, 0.5039, 0.3211], ["H", 0.2611, 0.6311, 0.9049], ["H", 0.0018, 0.5871, 0.891], ["H", 0.4316, 0.993, 0.8423], ["H", 0.8015, 0.9935, 0.893]]}, "structure_after_r2scan": {"lattice_angstrom": [[11.0, 0.0, 0.0], [-5.5, 9.526, 0.0], [0.0, 0.0, 24.657]], "sites_fractional": [["Mo", 0.1076, 0.6626, 0.0545], ["S", 0.7741, 0.3282, 0.9915], ["S", 0.7752, 0.3294, 0.1181], ["Mo", 0.2741, 0.9958, 0.0548], ["S", 0.9408, 0.6627, 0.991], ["S", 0.9409, 0.6627, 0.1178], ["Mo", 0.1082, 0.1628, 0.0539], ["S", 0.7742, 0.8296, 0.9912], ["S", 0.7745, 0.8295, 0.1178], ["Mo", 0.2746, 0.4957, 0.0546], ["S", 0.9409, 0.1621, 0.9908], ["S", 0.9433, 0.1636, 0.1169], ["Mo", 0.4397, 0.8287, 0.0552], ["S", 0.1078, 0.4953, 0.9913], ["S", 0.1077, 0.4956, 0.1178], ["Mo", 0.4413, 0.3295, 0.0546], ["S", 0.1081, 0.9955, 0.991], ["S", 0.1071, 0.9962, 0.1178], ["Mo", 0.6081, 0.6626, 0.0545], ["S", 0.2752, 0.3299, 0.9908], ["S", 0.2741, 0.3289, 0.1178], ["Mo", 0.7744, 0.9963, 0.0545], ["S", 0.4411, 0.6631, 0.9913], ["S", 0.4411, 0.6618, 0.1181], ["Mo", 0.6072, 0.163, 0.0551], ["S", 0.2745, 0.8297, 0.9914], ["S", 0.273, 0.8287, 0.1183], ["Mo", 0.7745, 0.4956, 0.0545], ["S", 0.4409, 0.1624, 0.9914], ["S", 0.4405, 0.163, 0.1182], ["Mo", 0.9409, 0.8294, 0.0544], ["S", 0.608, 0.4957, 0.9912], ["S", 0.6081, 0.4961, 0.118], ["Mo", 0.9413, 0.3287, 0.0543], ["S", 0.6051, 0.9956, 0.9924], ["S", 0.6068, 0.9957, 0.1179], ["O", 0.8693, 0.8797, 0.7359], ["Zr", 0.038, 0.1166, 0.5588], ["Zr", 0.9305, 0.0212, 0.4376], ["O", 0.6212, 0.6224, 0.7355], ["Zr", 0.0139, 0.7682, 0.5106], ["Zr", 0.5063, 0.9762, 0.6702], ["O", 0.833, 0.7443, 0.5415], ["Zr", 0.0831, 0.4494, 0.819], ["O", 0.0402, 0.9805, 0.621], ["O", 0.1612, 0.5094, 0.4365], ["Zr", 0.9764, 0.7085, 0.3785], ["O", 0.4445, 0.0262, 0.3725], ["O", 0.9642, 0.1511, 0.6833], ["O", 0.3004, 0.5358, 0.6805], ["O", 0.7801, 0.5577, 0.3433], ["Si", 0.8166, 0.044, 0.2839], ["O", 0.806, 0.0608, 0.2184], ["Zr", 0.8637, 0.2697, 0.7066], ["O", 0.8628, 0.6491, 0.7821], ["Zr", 0.2303, 0.589, 0.3633], ["Zr", 0.5424, 0.2962, 0.6981], ["O", 0.3373, 0.138, 0.5777], ["Zr", 0.7272, 0.4045, 0.4729], ["Zr", 0.4082, 0.0239, 0.5179], ["O", 0.028, 0.9859, 0.5034], ["Si", 0.374, 0.2977, 0.5895], ["O", 0.7161, 0.4468, 0.558], ["O", 0.3441, 0.1152, 0.463], ["O", 0.381, 0.084, 0.6783], ["O", 0.5143, 0.5217, 0.287], ["Zr", 0.5517, 0.7016, 0.3166], ["O", 0.9077, 0.9408, 0.8394], ["O", 0.9083, 0.5951, 0.4574], ["O", 0.8615, 0.3702, 0.7799], ["O", 0.6153, 0.2863, 0.3116], ["O", 0.0914, 0.8857, 0.3378], ["O", 0.0137, 0.4703, 0.6663], ["O", 0.8883, 0.3531, 0.5282], ["Zr", 0.8543, 0.6627, 0.7014], ["O", 0.5396, 0.0214, 0.5894], ["Zr", 0.3912, 0.7366, 0.8056], ["O", 0.5624, 0.7252, 0.8158], ["O", 0.1381, 0.1086, 0.4107], ["O", 0.0793, 0.6234, 0.3472], ["O", 0.1819, 0.4187, 0.3218], ["Zr", 0.5209, 0.674, 0.6725], ["O", 0.5861, 0.3611, 0.7761], ["O", 0.6755, 0.2654, 0.8665], ["O", 0.6547, 0.5592, 0.8477], ["O", 0.5814, 0.3275, 0.4137], ["O", 0.9603, 0.5142, 0.867], ["O", 0.0665, 0.3418, 0.748], ["O", 0.3056, 0.8263, 0.6447], ["Zr", 0.207, 0.9437, 0.6308], ["Zr", 0.9951, 0.3377, 0.4585], ["Zr", 0.199, 0.3122, 0.698], ["O", 0.4434, 0.8867, 0.4773], ["O", 0.5965, 0.6165, 0.3822], ["O", 0.8029, 0.245, 0.6232], ["O", 0.6147, 0.1852, 0.5042], ["O", 0.4246, 0.7843, 0.7238], ["O", 0.7902, 0.0938, 0.7635], ["O", 0.1431, 0.2763, 0.5019], ["O", 0.9889, 0.2085, 0.3986], ["Zr", 0.4854, 0.4876, 0.7922], ["O", 0.323, 0.2026, 0.3316], ["Zr", 0.2566, 0.0111, 0.3826], ["Zr", 0.1494, 0.2325, 0.3405], ["O", 0.9803, 0.1001, 0.298], ["Zr", 0.6488, 0.5909, 0.5625], ["O", 0.647, 0.5574, 0.4769], ["Zr", 0.6499, 0.1619, 0.3736], ["Zr", 0.9768, 0.0959, 0.7823], ["O", 0.6724, 0.9976, 0.4131], ["O", 0.2218, 0.2733, 0.614], ["Zr", 0.742, 0.1421, 0.8379], ["Zr", 0.7668, 0.7628, 0.8072], ["O", 0.8391, 0.0327, 0.5873], ["Zr", 0.3101, 0.2812, 0.4638], ["O", 0.4987, 0.9559, 0.8249], ["Zr", 0.7585, 0.4479, 0.8283], ["O", 0.016, 0.6364, 0.568], ["O", 0.6079, 0.773, 0.4673], ["O", 0.8392, 0.8037, 0.4212], ["O", 0.1581, 0.1536, 0.7507], ["O", 0.2106, 0.891, 0.5524], ["Zr", 0.8482, 0.9404, 0.6573], ["Si", 0.5361, 0.8549, 0.435], ["O", 0.395, 0.3644, 0.7237], ["O", 0.7618, 0.4606, 0.6751], ["Si", 0.6758, 0.6874, 0.4381], ["O", 0.3653, 0.6811, 0.2869], ["Zr", 0.1927, 0.6474, 0.6899], ["O", 0.7515, 0.7183, 0.6451], ["O", 0.7497, 0.1284, 0.3138], ["O", 0.816, 0.316, 0.4221], ["O", 0.6356, 0.1706, 0.7063], ["O", 0.97, 0.2399, 0.8437], ["O", 0.4252, 0.3849, 0.5329], ["O", 0.4445, 0.7484, 0.3847], ["O", 0.506, 0.3859, 0.6296], ["O", 0.1759, 0.6352, 0.7704], ["Zr", 0.7396, 0.1392, 0.5534], ["O", 0.7224, 0.8763, 0.2987], ["Zr", 0.5196, 0.3979, 0.3467], ["O", 0.6413, 0.892, 0.6654], ["O", 0.7357, 0.0098, 0.8919], ["O", 0.1294, 0.8407, 0.4373], ["O", 0.5111, 0.6402, 0.5963], ["O", 0.3077, 0.4947, 0.8073], ["O", 0.879, 0.1191, 0.4958], ["O", 0.2421, 0.6457, 0.8699], ["O", 0.0567, 0.7565, 0.6796], ["Zr", 0.8841, 0.4593, 0.5992], ["O", 0.3508, 0.3896, 0.3986], ["H", 0.7131, 0.0338, 0.2058], ["H", 0.3199, 0.6125, 0.2585], ["H", 0.6017, 0.2507, 0.2751], ["H", 0.7995, 0.4975, 0.3207], ["H", 0.2757, 0.6313, 0.9042], ["H", 0.0198, 0.5967, 0.8882], ["H", 0.445, 0.9974, 0.8382], ["H", 0.8125, 0.9898, 0.8909]]}, "definitions": "The barrier for holes is the channel's valence edge less the insulator's, and that for electrons is the insulator's conduction edge less the channel's. By our own rule, the glass's valence edge passes over one filled level for every 20 anions, which in oxides usually puts it 0.2 to 0.7 eV under the highest, and with nitrogen can put it further. Its conduction edge passes over up to as many empty levels that are spread over fewer than ten atoms.", "run_times": ["r²SCAN and HSE06 on the channel in our DFT code, 2 runs (3 to 12 atoms): 8 to 30 s each on 16 vCPUs (AMD EPYC, Intel Xeon).", "melt, quench and vibrations of the glass with PET-MAD, 6 runs (99 atoms): 1,009 to 1,249 s each on 4 vCPUs (Intel Xeon).", "r²SCAN relaxation of the glass in our DFT code, 6 runs (99 atoms): 98 to 351 s each on 16 vCPUs (AMD EPYC, Intel Xeon).", "levels of the glass in our DFT code, once with HSE06 and twice with dielectric-dependent PBE0, 6 runs (99 atoms): 183 to 368 s each on 16 vCPUs (AMD EPYC).", "melt and quench of the film with PET-MAD, 16 runs (123 atoms): 1,449 to 3,021 s each on 4 vCPUs (AMD EPYC).", "relaxation of the sheet on the film with PET-MAD and D3, 16 runs (159 atoms): 525 to 698 s each on 4 vCPUs (AMD EPYC).", "r²SCAN+rVV10 relaxation of the stack in our DFT code, 16 runs (159 atoms): 65 to 202 s each on 16 vCPUs (AMD EPYC, Intel Xeon)."]}